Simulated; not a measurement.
{"formula": "Mg4NiO5", "space_group": "C2/m", "property": "dielectric response", "method": {"name": "r²SCAN+U (U = 2.4 eV on Ni) finite displacements for the vibrations and the Born charges, by forces and Berry phases, and HSE06 perturbation theory for the electronic permittivity, at 0 K, in its magnetic order", "program": "dft", "known_error": "In our tests of this method on magnetic insulators in which HSE06 gave a value, most of them with a U, the electronic permittivity was typically 5% from the measured one (12 crystals, whose mean errors reached 10%), and the static one typically 7% (15, many measured at room temperature, whose mean errors reached 21%)."}, "notes": ["The indices and the reflectance, at normal incidence, hold well below the gap and above the vibrations, and the polarisability is by Clausius and Mossotti's relation. A single permittivity is a mean over directions, and the single index and the reflectance follow from the mean electronic permittivity. The principal indices are listed lowest first, and the birefringence is their spread.", "Tensors have x along a and y in the plane of a and b, and a Born tensor is that of the atom at its site's listed position, with a row for each direction of the field. An element's sites are numbered in the structure's order.", "The listed frequencies are harmonic, at Γ and transverse, with each degenerate set given once. Stability away from Γ wasn't calculated.", "The remaining notes are on the crystal's structure and ground state.", "In our tests on oxides of divalent Mn or Ni, the gap in r²SCAN with a U was mostly too narrow, by up to 1.8 eV.", "r²SCAN+U can choose the wrong magnetic order, or give one to a crystal that really has none."], "caution": "Some of these results are doubtful; see the notes after them.", "structure": {"cell": {"a": 9.839, "b": 2.972, "c": 7.266, "beta": 119.47}, "sites": [["Mg", "4i", 0.202, 0, 0.8004], ["Mg", "4i", 0.4017, 0, 0.6031], ["Ni", "2a", 0, 0, 0], ["O", "2c", 0, 0, 0.5], ["O", "4i", 0.2006, 0, 0.3014], ["O", "4i", 0.3985, 0, 0.1004]], "relaxed_in": "r²SCAN+U (U = 2.4 eV on Ni)", "starting_structure": "a calculated one from the Alexandria database"}, "values": {"static_permittivity": 9.94, "electronic_permittivity": 3.29, "ionic_permittivity": 6.64, "refractive_index": 1.81, "principal_refractive_indices": [1.81, 1.815, 1.819], "birefringence": 0.009, "reflectance_below_the_gap": 0.084, "electronic_polarisability_Å3_per_formula_unit": 9.57, "static_permittivity_tensor": [[10.0, 0, -0.08], [0, 9.85, 0], [-0.08, 0, 9.93]], "electronic_permittivity_tensor": [[3.28, 0, 0.01], [0, 3.31, 0], [0.01, 0, 3.29]], "born_charges_e": [{"site": "Mg1", "mean": 2.05, "tensor": [[2.2, 0, 0.02], [0, 2.01, 0], [0.01, 0, 1.93]]}, {"site": "Mg2", "mean": 2.03, "tensor": [[1.92, 0, -0.05], [0, 1.99, 0], [-0.03, 0, 2.18]]}, {"site": "Ni", "mean": 1.85, "tensor": [[1.77, 0, 0.05], [0, 2.01, 0], [0.03, 0, 1.78]]}, {"site": "O1", "mean": -2.03, "tensor": [[-2.01, 0, 0.1], [0, -1.99, 0], [-0.05, 0, -2.1]]}, {"site": "O2", "mean": -1.99, "tensor": [[-1.92, 0, -0.17], [0, -1.85, 0], [-0.13, 0, -2.21]]}, {"site": "O3", "mean": -1.99, "tensor": [[-2.08, 0, 0.12], [0, -2.16, 0], [0.16, 0, -1.74]]}], "infrared_active_frequencies_cm-1": [204, 237, 261, 277, 377, 381, 387, 401, 404, 413, 417, 431, 440, 552, 576], "permittivity_that_each_adds": [0.0, 0.02, 0.02, 0.01, 0.36, 0.41, 1.35, 1.43, 1.25, 0.51, 0.87, 0.38, 0.04, 0.0, 0.01], "other_optical_frequencies_cm-1": [251, 273, 287, 323, 386, 408, 422, 426, 450, 488, 557, 602], "highest_polar_longitudinal_frequency_cm-1": 701}, "ground_state": {"method": "r²SCAN+U", "program": "dft", "energy_above_hull_meV_per_atom": 6, "magnetic_order": "ferromagnetic", "kind_of_order_is_decided_in_this_method": false}, "notes_on_the_results": {"notes": ["Perturbation theory here doesn't take r²SCAN with spin, so the electronic permittivity is HSE06's, on the same structure. The field's k-mesh was a little too coarse. So HSE06's response is corrected by half of the change that PBEsol+U shows from that mesh to a converged one, since HSE06's electronic permittivity changed by about that share in our tests. Uncorrected, the mean electronic permittivity is 3.28.", "Of the 6.64 that the ions add to the mean permittivity, 1.43 comes from the vibration at 401 cm⁻¹ (kinetic energy 59% O and 40% Mg), 1.35 from that at 387 cm⁻¹ (69% O and 22% Mg) and 1.25 from that at 404 cm⁻¹ (76% O and 20% Mg). The lowest vibration that adds 0.1 or more is at 377 cm⁻¹ (69% Mg and 25% O), and adds 0.36. The polar vibrations' mean frequency, weighted by what each adds and taken over inverse squares, is 400 cm⁻¹.", "The lowest optical vibration's kinetic energy is 65% Ni, 24% Mg and 11% O, and the highest one's 74% O and 26% Mg.", "The structure's symmetry forbids piezoelectricity.", "For comparison, the crystal was relaxed again and calculated wholly in PBEsol, with a U of 6.2 eV on Ni. Its volume there is 0.5% larger. That gives a mean electronic permittivity of 3.62 and a static one of 10.6, with the lowest vibration at 198 cm⁻¹. That relaxation, and any run in PBEsol with phonons or Berry phases, count in this record's times, but not in its values.", "The remaining notes are on the crystal's structure and ground state.", "The magnetic order is undecided, since the lowest states are too close to rank with confidence.", "The gap depends on the order: in r²SCAN+U and on the same k-points, another state, with opposed spins and no net moment, has a gap that is 0.05 eV wider."]}, "run_times": {"this_property": ["r²SCAN+U finite-difference Γ-point phonons with their ground state (10 atoms, 108 k-points, spin-polarised): 4.2 min on 16 vCPUs (AMD EPYC).", "r²SCAN+U single point with Berry-phase polarisation, 21 runs (10 atoms, 8×8×8 k-mesh, spin-polarised): 33 to 69 s each on 16 vCPUs (AMD EPYC), summing to 17 min.", "HSE06 single point (10 atoms, 30 k-points, spin-polarised): 10 s on 16 vCPUs (AMD EPYC).", "HSE06 DFPT permittivity and Born charges with their ground state (10 atoms, 30 k-points, spin-polarised): 4.2 min on 16 vCPUs (AMD EPYC).", "PBEsol+U single point, 3 runs (10 atoms, spin-polarised): from 9 s (108 k-points) to 18 s (432 k-points) on 4 vCPUs (AMD EPYC), summing to 38 s.", "PBEsol+U single point with band energies, 4 runs (10 atoms, 432 k-points, spin-polarised): from 8 s (bands at 57 k-points) to 12 s (bands at 219 k-points) on 16 vCPUs (AMD EPYC), summing to 38 s.", "PBEsol+U single point with band energies, 2 runs (10 atoms, 432 k-points, bands at 15 k-points, spin-polarised): 16 to 18 s each on 4 vCPUs (AMD EPYC).", "PBEsol+U DFPT permittivity and Born charges with their ground state (10 atoms, 30 k-points, spin-polarised): 40 s on 4 vCPUs (AMD EPYC).", "PBEsol+U DFPT permittivity and Born charges with their ground state (10 atoms, 108 k-points, 160-point k-mesh for the field's response in a reduced basis, 672-point k-mesh for the sum of the electric susceptibility, spin-polarised): 92 s on 16 vCPUs (AMD EPYC).", "PBEsol+U relaxation (10 atoms, 108 k-points, spin-polarised, 5 steps): 13 s on 4 vCPUs (AMD EPYC).", "PBEsol+U DFPT Γ-point phonons, permittivity and Born charges with their ground state (10 atoms, 108 k-points, 160-point k-mesh for the field's response in a reduced basis, 672-point k-mesh for the sum of the electric susceptibility, spin-polarised): 3.3 min on 16 vCPUs (AMD EPYC).", "Together these used 8.4 vCPU-hours."]}}